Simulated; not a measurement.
{"formula": "Sc3Nb2WC6", "space_group": "C2/m", "property": "Bader charges", "method": {"name": "r²SCAN, with Bader's analysis of the density", "program": "our DFT code", "known_error": "In our tests on over 100 crystals, our DFT code's and VASP's mean charges of an element differed by 0.01 e in the median, and by about 0.3 e at most, in perchlorates, where our DFT code's match a calculation with all the electrons."}, "notes": ["A Bader charge is not an oxidation state: in a salt it's usually smaller, and in an alloy it also counts how the atoms share the space.", "Our own script averages the atoms' charges, and gives any maximum of the density on a bond between two like atoms of a non-metal or metalloid to those atoms.", "Electrons between the atoms, as in an electride, count as an atom's unless the density has a maximum there.", "The values leave out spin–orbit coupling."], "values": {"mean_charges_e": {"Sc": 1.72, "Nb": 1.94, "W": 1.85, "C": -1.81}, "mean_basin_volumes_Å3": {"Sc": 8.9, "Nb": 10.8, "W": 11.6, "C": 13.1}}, "structure": {"cell": {"a": 5.497, "b": 9.522, "c": 5.592, "beta": 109.12}, "sites": [["Sc", "2a", 0, 0, 0], ["Sc", "4g", 0, 0.3328, 0], ["Nb", "4h", 0, 0.1664, 0.5], ["W", "2d", 0, 0.5, 0.5], ["C", "4i", 0.2498, 0, 0.7336], ["C", "8j", 0.2419, 0.336, 0.7335]], "relaxed_in": "r²SCAN", "starting_structure": "a calculated one from the Alexandria database"}, "ground_state": {"method": "r²SCAN", "program": "our DFT code", "energy_above_hull_meV_per_atom": 0, "magnetic_order": "none"}, "run_times": {"this_property": ["Our DFT code, r²SCAN single point with Bader charges (12 atoms, 9×9×9 k-mesh): 12 s on 16 vCPUs (AMD EPYC)."]}}